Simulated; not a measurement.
{"formula": "Li3SbS3", "space_group": "Pna2_1", "property": "surface energy and band edges", "of": {"face": "(0 0 1)", "terminations": ["half a plane of Li, with LiS at 0.42 Å beneath it as cut", "half a plane of Li, with S at 0.83 Å beneath it as cut"]}, "method": {"name": "r²SCAN on a slab", "program": "dft"}, "notes": ["The cut leaves half of one plane on each side, and a face that ends in a whole plane can have very different values.", "The cut breaks 20.2 Li–S (2.44 to 2.78 Å) bonds per nm², for the two new faces together.", "The slab's two sides differ, so its energy and stress are their means, and any pair of numbers is in the order of the terminations.", "The slab is bare and stoichiometric. A learned potential (PET-OMat) chose its cut.", "The values leave out spin–orbit coupling.", "The remaining notes are on the crystal's structure and ground state.", "The gap in r²SCAN is typically 20 to 30% too narrow, by our tests."], "caution": "Some of these results are doubtful; see the notes after them.", "values": {"mean_surface_energy_J_per_m2": null, "ionisation_energy_eV": null, "electron_affinity_eV": null}, "structure": {"cell": {"a": 8.005, "b": 6.796, "c": 10.128}, "sites": [["Li", "4a", 0.06, 0.0436, 0], ["Li", "4a", 0.0888, 0.3458, 0.4585], ["Li", "4a", 0.2431, 0.3747, 0.1588], ["Sb", "4a", 0.2368, 0.3948, 0.7751], ["S", "4a", 0.0368, 0.1384, 0.2663], ["S", "4a", 0.1607, 0.696, 0.4583], ["S", "4a", 0.178, 0.7041, 0.0818]], "relaxed_in": "r²SCAN", "starting_structure": "a calculated one from the Materials Project", "slab": {"atoms": 168, "thickness_A": 30.4, "surface_cell": {"a": 6.8, "b": 16.01, "gamma": 90.0}}}, "ground_state": {"method": "r²SCAN", "program": "dft", "energy_above_hull_meV_per_atom": 0, "magnetic_order": "none"}, "notes_on_the_results": {"notes": ["As cut, the slab has an electric field inside, from a polar cut or from charge that passes between its sides, and it wasn't relaxed. Another termination of this face needn't have one. Such a field tilts a slab's levels, and makes its energy depend on its thickness. So its figures are unreliable, and none is given as a value.", "The remaining notes are on the crystal's structure and ground state.", "Learned potentials relaxed some other structures of this formula and put them higher, and DFT didn't calculate them, so one may still be lower."], "on_the_method": {"known_error": "None applies, since it gives no value."}}, "run_times": {"this_property": ["The learned potential PET-OMat, first guess at the structure, which DFT may not use (28 atoms): 9 s on 4 vCPUs (AMD EPYC).", "The learned potential PET-OMat, screening and relaxations of candidate slabs, 5 runs (at most 128 atoms): from 2.2 min (1 face) to 10 min (13 faces) on 16 vCPUs, summing to 23 min.", "r²SCAN relaxation in a fixed cell, 2 runs (6 k-points, cell with vacuum): 29 s (56 atoms, 5 steps) and 34 s (84 atoms, 4 steps) on 16 vCPUs (AMD EPYC).", "r²SCAN single point, 25 runs: from 13 s (56 atoms, 4 k-points, cell with vacuum) to 8.0 min (168 atoms, 32 k-points, cell with vacuum) on 16 vCPUs (AMD EPYC), summing to 41 min.", "r²SCAN single point, 5 runs (28 atoms): from 14 s (18 k-points) to 29 s (30 k-points) on 4 vCPUs (AMD EPYC), summing to 97 s.", "r²SCAN single point with band energies (84 atoms, 6 k-points, bands at 14 k-points, cell with vacuum): 57 s on 16 vCPUs (AMD EPYC).", "r²SCAN single point with band energies, 2 runs (28 atoms, bands at 1 k-point): 17 s (18 k-points) and 18 s (24 k-points) on 4 vCPUs (AMD EPYC).", "HSE06 single point with band energies (28 atoms, 24 k-points, bands at 4 k-points): 31 s on 32 vCPUs (AMD EPYC).", "HSE06 single point (56 atoms, 4 k-points, cell with vacuum): 60 s on 16 vCPUs (AMD EPYC).", "Together these used 18 vCPU-hours.", "These runs were for 9 cuts of its faces together."]}}